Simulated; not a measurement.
{"material": "amorphous Si₅₅H₃₇N₈ at 2.264 g/cm³", "nominal_atomic_percent": {"H": 37.0, "N": 8.0, "Si": 55.0}, "how_its_cells_were_made": "Learned potentials (NEPs) cooled 6 melts of about 137 atoms (starting temperature 2000 to 3000 K) at 4.7 to 25 K/ps, at the stated density. Of several coolings of each, the amorphous one of lowest energy was annealed by the learned potential PET-MAD. The amorphous ones were 6 from NEP89. VASP, in r²SCAN+rVV10 without spin, then relaxed each glass's atoms at 0 K. Springs hindered gas molecules from forming while it was hot. The density is an input. So fast a quench leaves far more dangling bonds than a real film has, and the composition may really crystallise or unmix.", "cell": "Number 5 of 6. One cell's values scatter about the glass's.", "atoms_in_the_cell": {"H": 51, "N": 11, "Si": 76}, "structure": {"method": "A learned potential's quench, last relaxed in r²SCAN+rVV10 by our DFT code.", "cubic_cell_side_angstrom": 11.973, "positions_angstrom": {"H": [[11.68, 10.83, 5.64], [0.3, 0.5, 7.27], [1.06, 4.88, 10.42], [8.4, 2.69, 7.86], [7.59, 6.35, 4.23], [3.37, 6.35, 9.9], [8.64, 5.61, 5.78], [0.1, 6.38, 10.34], [10.79, 6.38, 3.71], [2.67, 3.42, 5.84], [5.59, 5.5, 8.72], [2.08, 8.83, 10.58], [7.4, 4.61, 7.47], [11.41, 3.14, 10.15], [4.86, 11.2, 9.8], [6.3, 9.96, 3.42], [1.69, 5.97, 9.0], [11.02, 4.57, 5.23], [3.15, 0.59, 8.65], [10.75, 4.83, 11.52], [11.71, 2.53, 5.69], [2.35, 9.62, 6.51], [8.51, 10.91, 4.74], [4.74, 10.19, 7.5], [3.82, 7.94, 7.36], [8.29, 10.28, 6.84], [0.94, 8.19, 5.35], [0.7, 7.31, 11.77], [6.29, 2.22, 8.95], [6.61, 4.29, 4.42], [7.38, 10.68, 8.73], [2.02, 11.92, 6.92], [8.1, 0.27, 7.41], [9.81, 11.65, 5.82], [10.48, 10.55, 7.79], [7.03, 11.88, 5.23], [0.86, 6.27, 4.03], [2.37, 4.94, 4.04], [1.44, 7.87, 7.83], [5.56, 0.28, 8.08], [5.72, 1.82, 6.26], [6.48, 8.06, 0.42], [9.06, 4.83, 8.67], [2.83, 8.18, 3.31], [5.55, 3.55, 7.52], [9.02, 7.71, 3.26], [7.25, 2.65, 5.78], [4.32, 4.51, 4.98], [1.75, 2.76, 7.75], [3.63, 2.29, 7.73], [6.52, 2.76, 0.44]], "N": [[3.44, 4.92, 7.39], [6.93, 8.59, 5.46], [6.22, 11.39, 5.6], [1.25, 3.51, 8.21], [0.82, 5.87, 6.62], [1.08, 0.63, 10.28], [4.29, 9.5, 5.0], [10.41, 11.77, 2.96], [3.1, 6.84, 5.43], [5.22, 7.29, 3.75], [5.72, 6.17, 6.19]], "Si": [[3.36, 10.81, 4.33], [4.47, 6.76, 10.82], [10.24, 8.03, 6.08], [8.33, 0.99, 10.62], [3.08, 0.37, 5.99], [6.57, 5.82, 7.64], [6.47, 7.02, 4.89], [8.57, 6.1, 1.54], [1.4, 6.78, 5.31], [5.97, 9.87, 4.86], [9.52, 4.46, 5.37], [9.4, 10.51, 3.64], [6.5, 1.32, 0.02], [1.38, 4.7, 1.37], [8.12, 1.91, 2.97], [1.84, 3.92, 11.22], [7.56, 7.68, 8.49], [3.5, 1.34, 1.56], [7.84, 4.67, 10.39], [1.24, 0.95, 1.44], [5.52, 10.36, 10.86], [11.29, 6.41, 7.32], [11.79, 9.72, 0.62], [6.45, 5.12, 1.58], [0.07, 0.24, 3.37], [5.72, 4.9, 11.38], [2.65, 2.32, 4.87], [0.64, 1.91, 11.39], [8.15, 8.84, 6.65], [4.05, 3.5, 10.54], [9.8, 2.7, 1.47], [5.29, 0.46, 6.63], [4.76, 6.41, 2.33], [4.24, 1.33, 11.34], [11.24, 7.22, 9.45], [9.02, 6.78, 9.94], [1.4, 9.34, 7.62], [9.39, 4.51, 0.08], [4.08, 10.0, 0.74], [4.6, 11.49, 2.46], [8.59, 2.36, 5.22], [8.9, 8.93, 10.9], [3.81, 7.99, 4.39], [2.72, 0.1, 9.98], [7.68, 10.78, 10.19], [11.6, 3.1, 8.64], [10.22, 11.3, 1.25], [11.34, 9.91, 6.77], [4.14, 5.57, 5.98], [5.76, 8.33, 9.78], [7.89, 8.26, 0.88], [11.11, 0.95, 8.08], [9.31, 0.76, 6.69], [0.38, 2.29, 4.36], [9.97, 5.25, 3.18], [1.87, 10.75, 0.92], [3.15, 4.75, 2.8], [1.41, 10.29, 3.21], [4.24, 3.58, 8.17], [10.23, 8.36, 3.83], [11.14, 9.41, 10.43], [11.51, 11.78, 10.05], [0.15, 8.44, 2.52], [7.69, 2.66, 9.17], [10.33, 1.12, 11.76], [2.51, 9.82, 9.55], [4.19, 2.77, 3.18], [6.8, 0.2, 2.02], [11.61, 3.67, 2.58], [10.12, 4.51, 7.69], [1.8, 5.11, 7.82], [1.36, 7.01, 1.1], [3.61, 7.69, 0.8], [6.41, 3.47, 3.18], [4.26, 9.01, 8.26], [8.14, 10.34, 1.74]]}}, "density": {"method": "It's an input.", "g_per_cm3": 2.26}, "pressure": {"method": "The static pressure at that density, in r²SCAN+rVV10 by our DFT code.", "known_error": "It was within 1.5 GPa of VASP's in 19 films. It depends on the quench, and isn't a prediction of a deposited film's stress.", "gpa": 7.6}, "thermal_conductivity": {"method": "Calculated by the harmonic theory of Allen and Feldman, in r²SCAN+rVV10 without spin, by our plane-wave PAW DFT code. That relaxed the cell's atoms again at its volume, to 0.003 eV/Å, and found its force constants by perturbation theory, at 500 eV and the k-point (¼, ¼, ¼). They were interpolated to 4×4×4 wavevectors, with the long-ranged forces of the Born charges. A mode's diffusivity sums its couplings to the others by the heat flux, and we gave that sum's delta function a Gaussian's standard deviation of 1.2 meV, which is four spacings of the lower half of the modes. The modes have Bose–Einstein statistics, and the structure is frozen at every temperature. Anharmonicity, the long free paths of sound waves, any electrons' heat and a film's interfaces are left out.", "known_error": "It failed its check, and can read far too low. For 17 films of silicon nitride, silicon and carbon at room temperature, it gave a median 0.7 of the measured value, and 0.4 to 1.0 for eight in ten. It told them apart no better than one constant does. Hydrogenated silicon came out at a third of the measured value, and a bulk diamond-like carbon at under a tenth. Three carbon films read 0.8 to 1.5 at room temperature, and 0.4 to 0.9 at 100 K.", "cautions": ["Some of these results are doubtful; see the notes after them."], "at_300_k_w_per_m_k": 0.625, "along_x_y_and_z_at_300_k_w_per_m_k": [0.646, 0.684, 0.544], "by_temperature_w_per_m_k": {"100 K": 0.365, "150 K": 0.473, "200 K": 0.544, "250 K": 0.591, "300 K": 0.625, "400 K": 0.666, "500 K": 0.689, "600 K": 0.702}, "notes_on_the_results": {"cautions": ["In this cell, halving or doubling the Gaussian changes the value at 100 K by 10%."]}}, "dielectric_response": {"method": "Perturbation theory in r²SCAN+rVV10 by our DFT code, on a shifted 2×2×2 mesh, with the ions' part from the harmonic modes at Γ. One soft mode can dominate that part in a cell.", "known_error": "These weren't checked against measurements, and defect levels in a quenched cell's gap can inflate them. In 16 cells the electronic constant was a median 7% above that of a method in VASP, and the static one 11%. In this cell, the program warned that the k-points may be too few for this response.", "electronic_dielectric_constant": 13.0, "static_dielectric_constant": 17.5, "mean_born_charges_e": {"H": -0.57, "N": -3.01, "Si": 0.82}}, "run_times": ["r²SCAN+rVV10 relaxation, perturbation theory with a field and Allen–Feldman sums in our DFT code (138 atoms): 1,907 s on 16 vCPUs (AMD EPYC)."]}